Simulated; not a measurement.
{"title": "H₂O breaking the last Si–Si back bond of (*Si)Si(OH)₃, with NH₃ as the proton's relay, on Si(111), with one H on each top Si atom (after 2 H₂O)", "sort": "cleavage of the last back bond", "process": "chemical etching, by neutral molecules or atoms in a vacuum, with no ions, light or solvent", "equation": "(*Si)Si(OH)₃ + H₂O(g) + NH₃(g) → *SiH + NH₃(g) + Si(OH)₄(g)", "notation": "A star marks an atom that is bound to the rest of the solid, a dot a dangling bond, and (g) one molecule or atom in the gas.", "surface": "Si(111), with one H on each top Si atom. On the reacting Si atom, OH took the place of H. The surface had already been through (*Si)₃Si(OH) + H₂O(g) → (*Si)₂Si(OH)₂ + *SiH. Then came (*Si)₂Si(OH)₂ + H₂O(g) → (*Si)Si(OH)₃ + *SiH. Each earlier step gave the lowest such product that a search found, whatever its barrier.", "molecules": ["H₂O, water", "NH₃, ammonia"], "series": [{"series": "A molecule breaks one of a surface atom's bonds (the etchant: H₂O; the surface: Si(111), with one H on each top Si atom; the site: 1; the bond: to *Si (a back bond); the atom's end groups: (OH)₃; the atom's bonds to the solid: 1; the earlier steps: 2 × H₂O)", "what_changes": "the proton's relay", "here": "NH₃"}, {"series": "A molecule breaks one of a surface atom's bonds (the etchant: H₂O; the proton's relay: NH₃; the atom's end groups: (OH)₃; the atom's bonds to the solid: 1; the earlier steps: 2 × H₂O; the kind of bond: one to the solid)", "what_changes": "the surface and its site", "here": "Si(111), with one H on each top Si atom; site 1; (*Si)Si(OH)₃; bond to *Si (a back bond)"}, {"series": "A molecule breaks one of a surface atom's bonds (the etchant: H₂O; the proton's relay: NH₃; the surface: Si(111), with one H on each top Si atom; the site: 1; the atom's end groups at first: (OH); the kind of bond: one to the solid; the earlier steps' gas: H₂O)", "what_changes": "the number of earlier steps on that atom", "here": "2, (*Si)Si(OH)₃, bond to *Si (a back bond)"}], "method": {"slab": "The slab was cut from the bulk crystal, with 3 bilayers and an H-capped back. The lowest bilayer and its H are held. For this record DFT relaxed all but the 27 held atoms of the slab's 79 (Si₅₄H₂₂O₃), in a periodic cell of 11.53 by 11.53 Å at 120° (1.15 nm²) that is 30 Å high. The cell's sides and the held atoms' places were set beforehand, with our DFT code, another plane-wave PAW code.", "dft": "Plane-wave PAW DFT in VASP 6.6.1, with a cutoff of 500 eV, a 2×2 mesh of k-points shifted from Γ by 0.5 and 0.5 of a step, Gaussian smearing of 0.01 eV and a dipole correction. Each gas is one molecule in a box, at the same cutoff. The PAW datasets are VASP's H_GW, N_GW_new, O_GW_new and Si, whose projectors are applied in real space on slabs. Structures were converged on r²SCAN+rVV10's own forces, to 0.03 eV/Å unless a doubt says otherwise, by our optimiser, in which a learned potential only chooses the next point. Each energy is then a single point from a fresh start, with its total moment held at a whole number. Where a closed shell on a slab had orbitals that polarise easily, or a narrow gap, a start with opposed moments was tried too, and a triplet if that won, if the gap was narrow or, in r²SCAN+rVV10, if one atom had filled and empty levels close together. A molecule with a small gap was tried at other total moments. Other methods began from r²SCAN+rVV10's moments, and on a slab kept an open shell's total. The lowest state is given, and that search can miss a lower one. The values in HSE06-D3(BJ), rev-vdW-DF2 and RPBE are such single points on r²SCAN+rVV10's structures, and not those methods' own minima or saddles. RPBE has no dispersion term, so can put a state that dispersion binds, as it does a large adsorbed molecule, far too high. Short launches in RPBE start each run, seed its spins, and print the charges of r²SCAN+rVV10's orbitals, which they then hold still. Their energies and forces, of which VASP can warn, aren't used. HSE06's exact exchange is on VASP's coarser grid (PRECFOCK = Fast), which by an estimate puts about 1% of such cases off by 0.02 to 0.05 eV, or over 10% of a small value.", "search": "Paths were searched with the potential PET-MAD (PET-MAD-S 1.6, learned from r²SCAN without spin), with D3(BJ) added. From 1 choice of reacting atoms it relaxed 182 poses with the bonds half made, tried to climb from 16 of them to saddles, and drove the bonds from 16 other starts, and found 4 paths, repeats included. 4 of the lowest paths were then tried in DFT. The record gives one that runs downhill from the gas if there is one, and otherwise the lowest, preferring those without side reactions. Each saddle has a negative curvature in DFT, and was followed down on both sides. A lower path, or another reaction altogether, may exist. Any barrier between the gas and the path's start wasn't searched for in DFT. Beside those counts, a second search from 29 new starts, with another learned potential, offered DFT two further paths. The path that is given came from it. The lowest product was also sought by a second search, from new starts. Adsorbed forms were then sought again, by 236 relaxations on PET-MAD, this time also keeping those in which a proton passes to a base. DFT relaxed none of the new forms.", "clusters": "A value “on a cluster” is the slab's in HSE06-D3(BJ), plus the named method's less HSE06-D3(BJ)'s on H17NO4Si5, which is cut from each structure around the reacting atoms, with H on its 7 cut bonds. A gas is its own cluster. Those runs are PySCF's, all-electron and scalar-relativistic (X2C), with density fitting and no counterpoise correction. The functionals are in x2c-TZVPPall with added diffuse functions, and the VV10 and rVV10 terms are evaluated on densities that were converged without them. CCSD(T) is on restricted Hartree–Fock orbitals in x2c-TZVPPall, with a frozen core, and without the empty natural orbitals that MP2 and HSE06 hardly fill. MP2 adds those orbitals and the step to x2c-QZVPPall with diffuse functions, without extrapolating. Whatever the cluster leaves out, such as most of a molecule's binding by dispersion, stays the hybrid's. As a test of the cut, the change from r²SCAN+rVV10 to HSE06-D3(BJ) in the barrier differs by 0.05 eV between cluster and slab, or 6% of that value. In six steps of deposition, ωB97M-V's values on a cluster lay a mean 0.07 eV (6%) from its values on the whole slab in our DFT code, mostly binding more, and 0.19 eV (25%) for one adsorption.", "zero_point_terms": "They are harmonic, from the vibrations of 20 atoms at and around the reacting bonds, with all the others held. DFT's are from central differences of 0.03 Å, which soften the turning of an X–H, so that a free H₂'s or HF's reads up to about 200i cm⁻¹. "}, "known_errors": ["Where 17 saddles from the same search were set against experiments, mostly for small molecules on silicon and metals, r²SCAN+rVV10's energy from the gas was off by 0.38 eV on average (70% of their mean size), and too low in 16. Against seven measured activation energies of eliminations from silanes, halodisilanes and germanes in the gas, r²SCAN+rVV10 with zero-point terms was off by 0.18 eV on average (8%), and missed our mark on the changes between like reactions (0.28 eV off, or about 100% of their mean size). On those molecules ωB97M-V (7%) and CCSD(T) (5%) met our marks. The highest step of one atom's removal didn't predict the measured activation energies of eight whole etches of Si and SiO₂, and missed our mark. Three of those, all by halogens or their atoms, had a stage for which no path to a stable product was found, and the other five were off by 0.8 eV on average (about 80%). These checks, and any counts of repeated searches, are from calculations in our DFT code, another code. The quickest 26 of 28 steps that were searched afresh in both codes had the same sort of outcome, though in one a search found only a part of the path. Their r²SCAN+rVV10 barriers and other energies differed by a mean 0.018 eV (under 2%), and by at most 0.05 eV but for two reaction energies (0.13 and 0.28 eV), whose searches probably found different products. The other 2 weren't compared.", "In a random 44 steps with a whole barrier, a harder search from another seed moved that by a mean 0.04 eV (3%), and lowered no highest saddle by over 0.05 eV, but in two it found only a barrier 0.3 or 0.5 eV (5 or 48%) higher. Of eight with a partial or stray path, it lowered one by 1.05 eV (75% of those barriers' mean). Of 11 with no barrier, it gave a saddle in one. ", "Energies are electronic ones, extrapolated to no smearing, with no zero-point, thermal or entropy terms and no spin–orbit coupling. They hold for this slab and coverage, and the slab's size wasn't varied for this case.", "A lower adsorbed form may still lie nearby. ", "A surface that earlier steps prepared may not be in its lowest form. ", "The earlier steps leave the group in a pit, where its neighbours' new atoms can press on it, and its leaving relieves that strain. "], "doubts": ["Some of these results are doubtful; see the notes after them."], "reacting_bonds": {"mechanism_searched": "The reacting Si atom gains OH, and the Si atom from which it parts gains H. The proton goes by way of NH₃, which takes it and gives up one of its own.", "site_and_mechanism": "by a relay", "bonds_to_form": ["Si46–O80", "N83–H81", "Si43–H84"], "bonds_to_break": ["O80–H81", "N83–H84", "Si46–Si43"]}, "outcome": "Two saddles were found on the path.", "values": [{"quantity": "barrier", "definition": "The energy of saddle 1 less that of the path's start. It's the path's largest rise from a minimum to a later saddle.", "eV": {"r²SCAN+rVV10": 0.85, "CCSD(T) on a cluster": 0.94, "HSE06-D3(BJ)": 0.9, "rev-vdW-DF2": 0.87, "RPBE": 1.17, "ωB97M-V on a cluster": 0.86}, "agreement": "The slab's 3 methods with dispersion span 0.05 eV, or 6% of r²SCAN+rVV10's value.", "zero_point_term_to_add_eV": {"r²SCAN+rVV10": 0.07}}, {"quantity": "saddle's energy from the gas", "definition": "The energy of saddle 1 less that of the reactants apart. It's negative where the saddle lies below the gas's level.", "eV": {"r²SCAN+rVV10": -0.23, "CCSD(T) on a cluster": 0.01, "HSE06-D3(BJ)": -0.14, "rev-vdW-DF2": -0.18, "RPBE": 0.67, "ωB97M-V on a cluster": -0.1}, "agreement": "The slab's 3 methods with dispersion agree on the sign, and span 0.09 eV, or 39% of r²SCAN+rVV10's value. RPBE, without dispersion, has the opposite sign to r²SCAN+rVV10.", "zero_point_term_to_add_eV": {"r²SCAN+rVV10": 0.25}}, {"quantity": "reverse barrier", "definition": "The energy of saddle 1 less that of the path's end. It's the largest such rise on the way back from the path's end.", "eV": {"r²SCAN+rVV10": 1.77, "CCSD(T) on a cluster": 2.05, "HSE06-D3(BJ)": 1.71, "rev-vdW-DF2": 1.6, "RPBE": 2.23, "ωB97M-V on a cluster": 1.97}, "agreement": "The slab's 3 methods with dispersion span 0.17 eV, or 10% of r²SCAN+rVV10's value.", "zero_point_term_to_add_eV": {"r²SCAN+rVV10": 0.18}}, {"quantity": "adsorption energy", "definition": "The energy of the path's start less that of the reactants apart. It's negative where the gas binds, before it reacts. Only places near the reacting sites were searched.", "eV": {"r²SCAN+rVV10": -1.08, "CCSD(T) on a cluster": -0.93, "HSE06-D3(BJ)": -1.04, "rev-vdW-DF2": -1.05, "RPBE": -0.5, "ωB97M-V on a cluster": -0.96}, "agreement": "The slab's 3 methods with dispersion agree on the sign, and span 0.04 eV, or 4% of r²SCAN+rVV10's value. RPBE, without dispersion, has the same sign as r²SCAN+rVV10.", "zero_point_term_to_add_eV": {"r²SCAN+rVV10": 0.17}}, {"quantity": "reaction energy", "definition": "The energy of the products apart less that of the reactants apart. It's negative where the step releases energy. The surface after was relaxed from this path's end, and may not be in its lowest form.", "eV": {"r²SCAN+rVV10": -1.39, "CCSD(T) on a cluster": -1.44, "HSE06-D3(BJ)": -1.22, "rev-vdW-DF2": -1.2, "RPBE": -1.84, "ωB97M-V on a cluster": -1.45}, "agreement": "The slab's 3 methods with dispersion agree on the sign, and span 0.19 eV, or 14% of r²SCAN+rVV10's value. RPBE, without dispersion, has the same sign as r²SCAN+rVV10.", "zero_point_term_to_add_eV": {"r²SCAN+rVV10": 0.0}}, {"quantity": "reaction energy before anything leaves", "definition": "The energy of the path's end less that of the reactants apart.", "eV": {"r²SCAN+rVV10": -2.0, "CCSD(T) on a cluster": -2.05, "HSE06-D3(BJ)": -1.85, "rev-vdW-DF2": -1.78, "RPBE": -1.57, "ωB97M-V on a cluster": -2.07}, "agreement": "The slab's 3 methods with dispersion agree on the sign, and span 0.22 eV, or 11% of r²SCAN+rVV10's value. RPBE, without dispersion, has the same sign as r²SCAN+rVV10.", "zero_point_term_to_add_eV": {"r²SCAN+rVV10": 0.07}}, {"quantity": "desorption energy of what leaves", "definition": "The energy of the products apart less that of the path's end. It includes the surface's relaxation afterwards, and no barrier to it was searched for.", "eV": {"r²SCAN+rVV10": 0.61, "CCSD(T) on a cluster": 0.6, "HSE06-D3(BJ)": 0.63, "rev-vdW-DF2": 0.58, "RPBE": -0.27, "ωB97M-V on a cluster": 0.62}, "agreement": "The slab's 3 methods with dispersion agree on the sign, and span 0.05 eV, or 8% of r²SCAN+rVV10's value. RPBE, without dispersion, has the opposite sign to r²SCAN+rVV10.", "zero_point_term_to_add_eV": {"r²SCAN+rVV10": -0.07}}], "rate_constants": {"about": "log₁₀ of rates in s⁻¹ over one saddle at one site, by harmonic transition-state theory. Each takes its method's energies, and r²SCAN+rVV10's quantum vibrations of the atoms that the zero-point terms cover, with those under 50 cm⁻¹ raised to that. The spread is that of the methods with dispersion. It isn't the whole error, since tunnelling, other paths, anharmonic motion and the other atoms' entropy are left out. None is given where a barrier is too low for the theory, or from a molecule that the method binds by under 3kT. They haven't been checked against measurements, and aren't rates of growth or etching.", "tables": [{"of": "From the path's start over saddle 1. The molecule can desorb instead, so this doesn't rank gases by how readily they react.", "rates": [{"celsius": 25, "log10_per_second": {"r²SCAN+rVV10": -4.3, "CCSD(T) on a cluster": -5.8, "HSE06-D3(BJ)": -5.2, "rev-vdW-DF2": -4.7, "RPBE": -9.7, "ωB97M-V on a cluster": -4.4}, "spread_in_decades": 1.5}, {"celsius": 250, "log10_per_second": {"r²SCAN+rVV10": 2.0, "CCSD(T) on a cluster": 1.2, "HSE06-D3(BJ)": 1.6, "rev-vdW-DF2": 1.9, "RPBE": -1.0, "ωB97M-V on a cluster": 2.0}, "spread_in_decades": 0.8}, {"celsius": 600, "log10_per_second": {"r²SCAN+rVV10": 5.4, "CCSD(T) on a cluster": 4.9, "HSE06-D3(BJ)": 5.1, "rev-vdW-DF2": 5.3, "RPBE": 3.6, "ωB97M-V on a cluster": 5.4}, "spread_in_decades": 0.5}]}, {"of": "Backwards from the path's end over saddle 1. The molecule can desorb instead, so this doesn't rank gases by how readily they react.", "rates": [{"celsius": 25, "log10_per_second": {"r²SCAN+rVV10": -22.5, "CCSD(T) on a cluster": -27.4, "HSE06-D3(BJ)": -21.5, "rev-vdW-DF2": -19.7, "RPBE": null, "ωB97M-V on a cluster": -25.9}, "spread_in_decades": 7.7}, {"celsius": 250, "log10_per_second": {"r²SCAN+rVV10": -8.9, "CCSD(T) on a cluster": -11.7, "HSE06-D3(BJ)": -8.4, "rev-vdW-DF2": -7.4, "RPBE": null, "ωB97M-V on a cluster": -10.9}, "spread_in_decades": 4.3}, {"celsius": 600, "log10_per_second": {"r²SCAN+rVV10": -1.9, "CCSD(T) on a cluster": -3.5, "HSE06-D3(BJ)": -1.5, "rev-vdW-DF2": -0.9, "RPBE": null, "ωB97M-V on a cluster": -3.0}, "spread_in_decades": 2.6}]}]}, "notes": ["Where two minima follow each other on the path, the saddle between them wasn't located. They can differ in conformation or in bonding.", "A separate search over sites and conformers found no product of this equation alone that lies more than 0.05 eV below this path's."], "states": {"about": "All of these are r²SCAN+rVV10's, unless a key names another method. An atom's number is its place in the cell, and a bonded neighbour is any atom within about 1.3 times the sum of the covalent radii, which at a saddle can be a mere contact. Energies count from the surface before the step, with any arriving gas far away. An imaginary wavenumber is from DFT's curvature along a direction that the optimiser's model gave, so its size is roughly a lower limit. Stiff vibrations are the harmonic ones above 1300 cm⁻¹, of the atoms around the reacting bonds alone. A slab's gap and edges are those of the whole thin slab at its k-points, surface states and underside included, so they aren't the material's own. Those points omit Γ, so they can overstate even the slab's gap, and serve only to compare states. Where a molecule has no bound empty level, its LUMO is a state of its box. The dipole is the whole cell's, and is positive where its positive end is on top. Bader's charges are left out where their basins were doubtful, and on a slab with covalent bonds between like atoms, where their signs can mislead. Hirshfeld's are on another scale, and are usually several times smaller. ", "in_order": [{"state": "the surface before the step", "is": "a minimum", "lengths_Å": {"Si46–Si43": 2.39}, "stiff_vibrations_per_cm": [2089, 2135, 3749, 3802, 3815], "bonded_neighbours_Å": {"Si43": "Si52 2.34, Si47 2.35, Si46 2.39, Si28 2.46", "Si46": "O77 1.64, O74 1.64, O72 1.64, Si43 2.39"}, "hirshfeld_charges_e": {"Si43": 0.02, "Si46": 0.42}, "gap_eV": {"r²SCAN+rVV10": 1.5, "HSE06-D3(BJ)": 1.93}, "band_edges_from_the_vacuum_eV": {"r²SCAN+rVV10": {"highest_filled": -4.87, "lowest_empty": -3.36}, "HSE06-D3(BJ)": {"highest_filled": -5.13, "lowest_empty": -3.2}}, "dipole_e_Å": 0.15}, {"state": "the first arriving gas", "is": "a molecule of H₂O", "lengths_Å": {"O80–H81": 0.96}, "stiff_vibrations_per_cm": [1629, 3778, 3882], "bonded_neighbours_Å": {"O80": "H81 0.96, H82 0.96", "H81": "O80 0.96"}, "hirshfeld_charges_e": {"O80": -0.31, "H81": 0.15}, "homo_lumo_gap_eV": {"r²SCAN+rVV10": 7.19, "HSE06-D3(BJ)": 7.95}}, {"state": "the second arriving gas", "is": "a molecule of NH₃", "lengths_Å": {"N83–H84": 1.01}, "stiff_vibrations_per_cm": [1663, 1665, 3449, 3570, 3574], "bonded_neighbours_Å": {"N83": "H85 1.01, H84 1.01, H86 1.01", "H84": "N83 1.01"}, "hirshfeld_charges_e": {"N83": -0.3, "H84": 0.1}, "homo_lumo_gap_eV": {"r²SCAN+rVV10": 6.21, "HSE06-D3(BJ)": 6.75}}, {"state": "the path's start", "is": "a minimum", "energy_eV": -1.08, "lengths_Å": {"Si46–O80": 3.78, "N83–H81": 1.74, "Si43–H84": 4.59, "O80–H81": 1.0, "N83–H84": 1.02, "Si46–Si43": 2.4}, "bonded_neighbours_Å": {"Si43": "Si52 2.34, Si47 2.35, Si46 2.40, Si28 2.46", "Si46": "O74 1.61, O77 1.64, O72 1.66, Si43 2.40", "O80": "H82 0.96, H81 1.00", "H81": "O80 1.00", "N83": "H85 1.01, H86 1.01, H84 1.02", "H84": "N83 1.02"}, "hirshfeld_charges_e": {"Si43": 0.01, "Si46": 0.42, "O80": -0.26, "H81": 0.1, "N83": -0.22, "H84": 0.1}, "gap_eV": {"r²SCAN+rVV10": 1.5, "HSE06-D3(BJ)": 1.93}, "dipole_e_Å": 0.27}, {"state": "intermediate 1", "is": "a minimum", "energy_eV": -0.39, "lengths_Å": {"Si46–O80": 1.94, "N83–H81": 1.51, "Si43–H84": 4.89, "O80–H81": 1.06, "N83–H84": 1.02, "Si46–Si43": 2.49}}, {"state": "saddle 1", "is": "a saddle", "energy_eV": -0.23, "lengths_Å": {"Si46–O80": 1.73, "N83–H81": 1.11, "Si43–H84": 4.79, "O80–H81": 1.44, "N83–H84": 1.02, "Si46–Si43": 2.93}, "angles_deg": {"H81–O80–Si46": 122, "Si43–Si46–O80": 82, "O80–H81–N83": 169, "H84–N83–H81": 103, "N83–H84–Si43": 85, "Si46–Si43–H84": 47}, "bonded_neighbours_Å": {"Si43": "Si47 2.34, Si52 2.34, Si28 2.46", "Si46": "O74 1.66, O77 1.67, O72 1.68, O80 1.73", "O80": "H82 0.97, Si46 1.73", "H81": "N83 1.11", "N83": "H85 1.02, H86 1.02, H84 1.02, H81 1.11", "H84": "N83 1.02"}, "hirshfeld_charges_e": {"Si43": -0.04, "Si46": 0.48, "O80": -0.24, "H81": 0.11, "N83": -0.07, "H84": 0.16}, "gap_eV": {"r²SCAN+rVV10": 1.4, "HSE06-D3(BJ)": 1.82}, "dipole_e_Å": 0.78}, {"state": "intermediate 2", "is": "a minimum", "energy_eV": -1.43, "lengths_Å": {"Si46–O80": 1.64, "N83–H81": 1.09, "Si43–H84": 5.15, "O80–H81": 1.51, "N83–H84": 1.02, "Si46–Si43": 4.3}}, {"state": "intermediate 3", "is": "a minimum", "energy_eV": -1.58, "lengths_Å": {"Si46–O80": 1.63, "N83–H81": 1.02, "Si43–H84": 2.16, "O80–H81": 2.76, "N83–H84": 1.09, "Si46–Si43": 6.57}, "bonded_neighbours_Å": {"Si43": "Si47 2.33, Si52 2.33, Si28 2.35", "Si46": "O74 1.62, O72 1.63, O80 1.63, O77 1.64", "O80": "H82 0.96, Si46 1.63", "H81": "N83 1.02", "N83": "H86 1.02, H81 1.02, H85 1.04, H84 1.09", "H84": "N83 1.09"}, "hirshfeld_charges_e": {"Si43": -0.08, "Si46": 0.56, "O80": -0.29, "H81": 0.15, "N83": -0.07, "H84": 0.08}, "gap_eV": {"r²SCAN+rVV10": 1.15, "HSE06-D3(BJ)": 1.55}, "dipole_e_Å": 0.76}, {"state": "saddle 2", "is": "a saddle", "energy_eV": -1.45, "lengths_Å": {"Si46–O80": 1.63, "N83–H81": 1.02, "Si43–H84": 1.75, "O80–H81": 2.57, "N83–H84": 1.38, "Si46–Si43": 6.62}, "angles_deg": {"H81–O80–Si46": 116, "Si43–Si46–O80": 62, "O80–H81–N83": 115, "H84–N83–H81": 111, "N83–H84–Si43": 161, "Si46–Si43–H84": 8}, "imaginary_wavenumber_per_cm": 949, "bonded_neighbours_Å": {"Si43": "H84 1.75, Si47 2.33, Si52 2.33, Si28 2.36", "Si46": "O72 1.63, O74 1.63, O80 1.63, O77 1.64", "O80": "H82 0.96, Si46 1.63", "H81": "N83 1.02", "N83": "H86 1.01, H81 1.02, H85 1.02", "H84": "Si43 1.75"}, "hirshfeld_charges_e": {"Si43": -0.03, "Si46": 0.56, "O80": -0.29, "H81": 0.13, "N83": -0.14, "H84": 0.01}, "gap_eV": {"r²SCAN+rVV10": 1.47, "HSE06-D3(BJ)": 1.92}, "dipole_e_Å": 0.47}, {"state": "the path's end", "is": "a minimum", "energy_eV": -2.0, "lengths_Å": {"Si46–O80": 1.63, "N83–H81": 1.02, "Si43–H84": 1.47, "O80–H81": 2.66, "N83–H84": 2.81, "Si46–Si43": 6.76}, "bonded_neighbours_Å": {"Si43": "H84 1.47, Si47 2.32, Si52 2.32, Si28 2.35", "Si46": "O80 1.63, O72 1.63, O77 1.63, O74 1.63", "O80": "H82 0.96, Si46 1.63", "H81": "N83 1.02", "N83": "H86 1.02, H81 1.02, H85 1.02", "H84": "Si43 1.47"}, "hirshfeld_charges_e": {"Si43": 0.06, "Si46": 0.55, "O80": -0.29, "H81": 0.09, "N83": -0.27, "H84": -0.07}, "gap_eV": {"r²SCAN+rVV10": 1.49, "HSE06-D3(BJ)": 1.92}, "dipole_e_Å": 0.18}, {"state": "the surface after the step", "is": "a minimum", "lengths_Å": {"Si43–H84": 1.47}, "stiff_vibrations_per_cm": [2147, 2150, 2275], "bonded_neighbours_Å": {"Si43": "H84 1.47, Si47 2.32, Si52 2.32, Si28 2.35", "H84": "Si43 1.47"}, "hirshfeld_charges_e": {"Si43": 0.06, "H84": -0.07}, "gap_eV": {"r²SCAN+rVV10": 1.5, "HSE06-D3(BJ)": 1.93}, "band_edges_from_the_vacuum_eV": {"r²SCAN+rVV10": {"highest_filled": -5.07, "lowest_empty": -3.58}, "HSE06-D3(BJ)": {"highest_filled": -5.3, "lowest_empty": -3.37}}, "dipole_e_Å": 0.0}, {"state": "the first leaving gas", "is": "a molecule of NH₃", "lengths_Å": {"N83–H81": 1.01}, "stiff_vibrations_per_cm": [1661, 1662, 3443, 3564, 3565], "bonded_neighbours_Å": {"H81": "N83 1.01", "N83": "H86 1.01, H85 1.01, H81 1.01"}, "hirshfeld_charges_e": {"H81": 0.1, "N83": -0.3}, "homo_lumo_gap_eV": {"r²SCAN+rVV10": 6.21, "HSE06-D3(BJ)": 6.76}}, {"state": "the second leaving gas", "is": "a molecule of SiH₄O₄", "lengths_Å": {"Si46–O80": 1.63}, "stiff_vibrations_per_cm": [3856, 3857, 3862, 3864], "bonded_neighbours_Å": {"Si46": "O72 1.63, O77 1.63, O74 1.63, O80 1.63", "O80": "H82 0.96, Si46 1.63"}, "hirshfeld_charges_e": {"Si46": 0.55, "O80": -0.31}, "homo_lumo_gap_eV": {"r²SCAN+rVV10": 7.22, "HSE06-D3(BJ)": 7.94}}]}, "structures": {"about": "Positions in Å of the reacting groups and the atoms that hold them, with the vacuum along +z. The minima and saddles are r²SCAN+rVV10's. The slab is periodic in its plane, so two bonded atoms may be printed a cell apart.", "the path's start": "Si28 1.99 5.51 11.59; Si43 1.86 5.60 14.04; Si46 2.95 5.17 16.14; Si47 1.81 7.90 14.53; Si52 -0.13 4.46 14.51; O72 1.72 5.48 17.21; H73 0.90 4.99 17.03; O74 4.15 6.15 16.56; H76 4.00 7.00 17.06; O77 3.45 3.61 16.31; H79 4.05 3.47 17.06; O80 3.85 8.39 17.90; H81 2.90 8.43 18.20; H82 3.99 9.17 17.35; N83 1.24 8.15 18.65; H84 1.17 7.20 18.29; H85 1.03 8.12 19.65; H86 0.52 8.70 18.20", "saddle 1": "Si28 1.96 5.51 11.64; Si43 1.99 5.44 14.10; Si46 3.01 4.71 16.75; Si47 1.84 7.74 14.50; Si52 -0.10 4.50 14.56; O72 2.29 5.63 17.94; H73 1.53 5.16 18.29; O74 4.22 3.61 17.07; H76 5.11 3.99 17.05; O77 1.80 3.56 16.69; H79 2.14 2.67 16.49; O80 4.09 6.03 16.44; H81 3.91 7.31 17.07; H82 4.47 5.99 15.55; N83 3.63 8.20 17.68; H84 2.77 7.91 18.14; H85 4.35 8.41 18.37; H86 3.46 9.01 17.09", "saddle 2": "Si28 1.96 5.54 11.49; Si43 1.99 5.54 13.85; Si46 6.23 3.57 18.55; Si47 1.85 7.77 14.49; Si52 0.02 4.48 14.51; O72 5.99 3.26 20.13; H73 6.51 2.55 20.51; O74 7.68 2.95 18.20; H76 8.03 3.09 17.31; O77 5.05 2.97 17.59; H79 5.25 2.17 17.08; O80 6.04 5.18 18.33; H81 4.17 5.88 16.70; H82 6.46 5.75 18.97; N83 3.46 5.17 16.55; H84 3.00 5.19 15.25; H85 3.86 4.27 16.83; H86 2.66 5.38 17.14", "the path's end": "Si28 1.91 5.56 11.42; Si43 1.84 5.62 13.76; Si46 6.30 3.59 18.42; Si47 1.90 7.80 14.56; Si52 0.00 4.42 14.53; O72 5.78 3.09 19.88; H73 6.12 2.25 20.19; O74 7.69 2.76 18.17; H76 8.13 2.88 17.32; O77 5.23 3.35 17.20; H79 5.22 2.48 16.80; O80 6.42 5.21 18.44; H81 4.29 6.46 17.44; H82 6.81 5.59 19.23; N83 3.65 5.99 16.80; H84 3.04 4.94 14.27; H85 3.97 5.02 16.80; H86 2.75 6.00 17.25"}, "notes_on_the_results": {"doubts": ["Intermediate 1 lies 0.70 eV above the path's start. No path up to it was converged, so a higher saddle may lie there."]}, "run_times": ["relaxations with the learned potential PET-MAD and D3(BJ), 2 runs (73 to 79 atoms): 47 to 337 s each on 8 vCPUs (AMD EPYC).", "search for the lowest product with the learned potential PET-MAD and D3(BJ), 4 runs (76 to 86 atoms): 121 to 359 s each on 16 vCPUs (AMD EPYC).", "search for the step's paths with the learned potential PET-MAD and D3(BJ) (86 atoms): 9,049 s on 16 vCPUs (AMD EPYC).", "starts for a second search with the learned potential PET-MAD and D3(BJ) (86 atoms): 394 s on 8 vCPUs (AMD EPYC).", "searches for saddles and their ends with a learned potential, and not DFT (86 atoms): 317 s on one shared H100.", "single points on a second search's paths with the learned potential PET-MAD and D3(BJ) (86 atoms): 191 s on 4 vCPUs (AMD EPYC).", "first guesses at the step's saddles with the learned potential PET-MAD and D3(BJ) (82 atoms): 255 s on 16 vCPUs (AMD EPYC).", "relaxations with a learned potential, and not DFT (73 atoms): 15 s on one shared H100.", "checks of the proposed structures with the learned potential PET-MAD and D3(BJ) (82 atoms): 65 s on 8 vCPUs (AMD EPYC).", "search for adsorbed complexes with the learned potential PET-MAD and D3(BJ), 2 runs (86 atoms): 625 to 643 s each on 16 vCPUs (AMD EPYC, Intel Xeon).", "single points of a molecule or a capped cluster in HSE06-D3(BJ), ωB97M-V, r²SCAN+rVV10, in a triple-zeta basis, in PySCF, 11 runs (3 to 27 atoms): 8 to 286 s each on 8 vCPUs (AMD EPYC).", "CCSD(T) of a molecule or a capped cluster in a triple-zeta basis, with MP2 in a quadruple-zeta one, in PySCF, 6 runs (20 to 27 atoms): 388 to 2,433 s each on 16 vCPUs (AMD EPYC, Intel Xeon).", "CCSD(T) of a molecule or a capped cluster in a triple-zeta basis, with MP2 in a quadruple-zeta one, in PySCF, 5 runs (3 to 14 atoms): 6 to 56 s each on 8 vCPUs (AMD EPYC)."]}